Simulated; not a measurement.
{"formula": "HfPtZn", "space_group": "P-62m", "property": "relaxed structure and formation energy", "method": {"name": "r²SCAN", "program": "dft", "known_error": "On alloys and other crystals with few anions or none in our tests, it missed measured formation enthalpies by 0.05 eV per atom and volumes by 1.5% on average. Its competing phases and elements may have used any of our builds. Put on one zero, their energies agreed within 0.13 meV per atom in nine of ten, but about one magnetic run in fifty ended in another state."}, "notes": ["A learned potential took the relaxation's first steps, and DFT finished it. No distortion of lower symmetry was looked for, except any that an order of spins or orbitals brings, so the crystal may be unstable against one.", "The values with spin–orbit coupling rest on a further run, with no atom moved. All the others leave it out.", "The hull is built from a list of measured and predicted phases of these elements, in the same method. Most of those were relaxed by a learned potential and then loosely by DFT, which in a few left the potential's cell as it was.", "In our tests the cohesive energies of 22 transition metals missed by 0.4 eV per atom on average, and a compound carries its elements' errors in proportion.", "The states at the Fermi level are averaged over about 0.1 eV.", "A label such as Pt1 counts that element's sites, in the structure's order.", "The formation energy is relative to hcp Hf, fcc Pt and hcp Zn."], "values": {"formation_energy_eV_per_atom": -0.876, "energy_above_hull_meV_per_atom": 31, "cohesive_energy_eV_per_atom": 5.38, "band_gap_eV": 0.0, "states_at_fermi_level_per_eV_per_atom": 0.5, "unenhanced_sommerfeld_coefficient_mJ_per_K2_per_mol_of_atoms": 1.17, "density_g_per_cm3": 14.26, "volume_Å3_per_atom": 17.04, "magnetic_order": "none", "formation_energy_with_spin_orbit_eV_per_atom": -0.875, "band_gap_with_spin_orbit_eV": 0.0, "states_at_fermi_level_with_spin_orbit_per_eV_per_atom": 0.47, "dimensions_of_bonding": 3, "is_polar": false, "nearest_neighbours_Å": {"Pt–Zn": 2.58, "Hf–Pt": 2.8}, "neighbours": {"Hf": "5 Pt (4 at 2.80 and 1 at 2.83 Å), 6 Zn (2 at 2.96 and 4 at 3.04 Å) and 2 Hf at 3.48 Å", "Pt1": "6 Zn at 2.58 Å and 3 Hf at 2.83 Å", "Pt2": "3 Zn at 2.64 Å and 6 Hf at 2.80 Å", "Zn": "4 Pt (2 at 2.58 and 2 at 2.64 Å) and 6 Hf (2 at 2.96 and 4 at 3.04 Å)"}, "shortest_distances_of_other_pairs_Å": {"Zn–Zn": 3.3, "Pt–Pt": 3.48}, "lowest_mixture_of_other_formulas": [{"formula": "HfPtZn2", "space_group": "Cmcm", "share_of_atoms": 0.667, "formation_energy_eV_per_atom": -0.674, "structure_is_from": "OQMD"}, {"formula": "HfPt", "space_group": "Cmcm", "share_of_atoms": 0.333, "formation_energy_eV_per_atom": -1.221, "structure_is_from": "the Materials Project"}], "energy_above_that_mixture_meV_per_atom": -20}, "structure": {"cell": {"a": 7.132, "c": 3.481}, "sites": [["Hf", "3f", 0.3964, 0, 0], ["Pt", "1a", 0, 0, 0], ["Pt", "2d", "1/3", "2/3", 0.5], ["Zn", "3g", 0.7327, 0, 0.5]], "relaxed_in": "r²SCAN", "before_relaxation": {"source": "a calculated one from the Open Quantum Materials Database", "space_group": "P-62m", "cell": {"a": 7.189, "c": 3.481}, "sites": [["Hf", "3f", 0.3957, 0, 0], ["Pt", "1a", 0, 0, 0], ["Pt", "2d", "1/3", "2/3", 0.5], ["Zn", "3g", 0.7317, 0, 0.5]]}}, "notes_on_the_results": {"notes": ["The crystal lies 31 meV per atom above another structure of this formula, one built by analogy with a form of HfPdZn, in space group Cmcm. That structure has a formation energy of −0.908 eV per atom and 17.0 Å³ per atom, and is listed with 6 atoms in its primitive cell. On its own mesh of k-points, that structure's gap is zero in r²SCAN.", "The relaxed crystal is itself among the listed phases, one from OQMD.", "No lower state came from starting with parallel or opposed spins."]}, "run_times": {"relaxation_and_ground_state": ["The learned potential PET-MAD, first guess at the structure, which DFT may not use (9 atoms): 12 s on 4 vCPUs (Intel Xeon).", "r²SCAN single point, 9 runs: from 12 s (9 atoms, 250 k-points, light settings) to 63 s (18 atoms, 5×5×5 k-mesh, spin-polarised, light settings) on 4 vCPUs (Intel Xeon), summing to 4.7 min.", "r²SCAN single point, 3 runs (18 atoms, 180 k-points, spin-polarised, light settings): 18 to 61 s each on 16 vCPUs, summing to 1.9 min.", "r²SCAN relaxation (9 atoms, 275 k-points, 6 steps): 29 s on 4 vCPUs (Intel Xeon).", "r²SCAN relaxation (9 atoms, 686 k-points, 4 steps): 9 s on 16 vCPUs (AMD EPYC).", "r²SCAN single point with band energies (9 atoms, 396 k-points, bands at 140 k-points): 8 s on 16 vCPUs (AMD EPYC).", "r²SCAN single point with density of states (9 atoms, 144 k-points, 1,152-point k-mesh for the density of states): 35 s on 4 vCPUs (Intel Xeon).", "r²SCAN+SOC single point with density of states (9 atoms, 144 k-points, 1,152-point k-mesh for the density of states): 16 s on 16 vCPUs (AMD EPYC).", "Together these used 64 vCPU-minutes."]}}